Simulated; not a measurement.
{"step": "C6H6* → cyclo[CCHCHCHCHCH]* + H*", "abbreviations": {"C6H6": "benzene, C6H6"}, "face": "TiSi(210)", "about": "Part of a network of reactions for the thermal atomic layer deposition of TiSi on itself. The slab was cut from the crystal at rev-vdW-DF2's lattice (a = 6.520, b = 3.632, c = 4.994 Å), and is 8.2 Å thick, with its lowest 56% of atoms held and Si outermost. In rev-vdW-DF2 it had the lowest surface energy of 38 endings of 9 low-index faces that aren't polar, each in its smallest cell, at chemical potentials midway between those of the film's equilibria with its two neighbouring solids. In rev-vdW-DF2's tests of this slab with Cl, CO and an adatom, a finer k-mesh than the energies' moved an energy of adsorption by up to 0.005 eV (0.3%), a wider cell (where the site was the same) by 0.006 eV (0.4%), and more held layers by 0.03 eV (1.6%), where the percentages are of those energies' mean size.", "method": "Plane-wave PAW DFT in our DFT code. rev-vdW-DF2 made the structures and vibrations, from starts that learned potentials proposed, and r²SCAN+rVV10, optB88-vdW and RPBE are single points on those structures. optB88-vdW is close kin to rev-vdW-DF2, so their agreement shows little, and RPBE has no dispersion, so it binds large fragments too weakly. A star marks what is adsorbed. Each fragment is alone in its cell on a clean face, where a film that grows is crowded and rough. Energies are electronic, with no zero-point energy unless they say so. The slab is Ti32Si32, with its lowest 36 atoms held, in a cell of 0.97 nm² by 27.5 Å, with a dipole correction. Its k-mesh is 2×2 shifted for structures and 3×3 shifted for energies, which are extrapolated from a Gaussian smearing of 0.2 eV. Each energy had a search for lower electronic states. rev-vdW-DF2's also tested for a magnet, and the other methods have spin only where it found one. Wavenumbers are with the slab held still, so by the reduced mass the stretch of a bond to one of its atoms is too low, by up to about half where that atom is much the lighter. Reactants and products are each at their lowest found, and apart, from runs that aren't among those timed here. Free molecules and solids were relaxed in rev-vdW-DF2 too, in cells and meshes of their own, and each method has one cutoff for them and the slab. Atoms count as bonded within 1.22 times the sum of their covalent radii plus 0.1 Å, and hollows of different stacking aren't told apart.", "search": "The learned potential PET-MAD began 18 scans and 40 guesses with the bonds half made, and refined the lowest, which it also tried at 24 other places. Another learned potential climbed from 32 copies of the lowest tops. DFT tried 3 of the lowest paths, and a lower one may exist. Moves between sites and conformers are taken to be faster than the step. One calculator jumped between all these structures, which is the likely cause of any warning on its trajectory's energy.", "known_errors": ["Against 15 barriers of small molecules on Ru, Rh, Ir and NiAl, derived from measurements (three are those of functionals that match molecular beams, one of them RPBE), the mean absolute error was 0.41 eV (46% of the mean size) in rev-vdW-DF2, 0.50 (55%) in r²SCAN+rVV10, 0.35 (39%) in optB88-vdW and 0.16 (18%) in RPBE. On average rev-vdW-DF2 put the 7 from the gas 0.56 eV (77%) too low, the 5 splittings on the surface 0.29 eV (31%) too low and the 3 recombinations 0.28 eV (22%) too high. In rev-vdW-DF2, 29 differences between them of over 0.2 eV (0.87 on average) were 58% off, and 86% had the right sign. So rev-vdW-DF2 missed our pass mark (0.2 eV and 25%, with differences under 50% off and 85% right in sign). RPBE met it. Trends between faces are barely tested. No measured case had a halogen, a precursor or a large ligand, or was on Mo or a silicide.", "A random 162 steps were searched again on PET-MAD alone, about three times as hard and from another seed. In rev-vdW-DF2 its top was over 0.1 eV lower (about 14% of a typical barrier) in 24, and that much higher in 11. Only 10 of the lower ones were converged saddles that lead to the products, and those were at most 0.5 eV lower.", "As a test of the program alone, VASP made r²SCAN+rVV10 single points on the same structures for 1099 steps of smaller fragments without spin. Its barriers differed from our DFT code's by a mean 0.004 eV (0.6% of their mean size), and by at most 0.03."], "outcome": "The top is a saddle that was converged on DFT's forces, with a negative curvature along its mode. DFT relaxations from its two sides gave the structures before and after it. Those could stop at 0.05 eV/Å, so either may be a shelf and no true minimum.", "top_above_the_reactants_eV": {"rev-vdW-DF2": 1.19, "r²SCAN+rVV10": 1.24, "optB88-vdW": 1.24, "RPBE": 1.13, "range": "0.11 eV, 9% of their mean size (0.05 eV without RPBE)"}, "top_above_the_free_molecule_eV": {"rev-vdW-DF2": 0.54, "r²SCAN+rVV10": 0.56, "optB88-vdW": 0.51, "RPBE": 1.34, "range": "0.83 eV, 113% of their mean size (0.05 eV without RPBE)", "signs": "agree"}, "reaction_energy_eV": {"rev-vdW-DF2": 0.13, "r²SCAN+rVV10": 0.13, "optB88-vdW": 0.23, "RPBE": 0.58, "range": "0.45 eV, 168% of their mean size (0.10 eV without RPBE)", "signs": "agree"}, "rates": {"about": "By transition-state theory, at kT/h over the highest in free energy of the top and the two sides, with no tunnelling, diffusion or count of equivalent paths. Where two fragments meet, a constant is per site, and is to be multiplied by both coverages. The adsorbate's atoms vibrate harmonically on a rigid slab, with imaginary modes and those under 50 cm⁻¹ raised to that, which understates the entropy of what is loosely bound.", "°C": [200, 300, 400], "forward": {"rev-vdW-DF2_zero_point_change_to_the_top_eV": -0.2, "rev-vdW-DF2_prefactor_over_the_top_at_300_°C_per_s": "3.7e+12", "log10_rate_constant_per_s": {"rev-vdW-DF2": [1.9, 3.8, 5.2], "r²SCAN+rVV10": [1.4, 3.4, 4.8], "optB88-vdW": [1.4, 3.4, 4.8], "RPBE": [2.6, 4.4, 5.7], "range": [1.2, 1.0, 0.9], "range_without_RPBE": [0.5, 0.4, 0.4]}}, "backward": {"rev-vdW-DF2_zero_point_change_to_the_top_eV": -0.04, "rev-vdW-DF2_prefactor_over_the_top_at_300_°C_per_s": "7.9e+13", "log10_rate_constant_per_s": {"rev-vdW-DF2": [3.0, 5.0, 6.4], "r²SCAN+rVV10": [2.4, 4.5, 6.0], "optB88-vdW": [3.5, 5.4, 6.7], "RPBE": [8.5, 9.5, 10.2], "range": [6.1, 5.0, 4.2], "range_without_RPBE": [1.1, 0.9, 0.7]}}, "from_the_gas": {"about": "Of an ideal gas that is trapped at every collision, and then either leaves or takes this step, on 15 sites a nm².", "collisions_per_site_and_s_at_10_Pa": [9100.0, 8300.0, 7700.0], "log10_chance_per_collision": {"rev-vdW-DF2": [-7.1, -6.2, -5.6], "r²SCAN+rVV10": [-7.3, -6.3, -5.6], "optB88-vdW": [-6.8, -5.9, -5.3], "RPBE": [-15.7, -13.3, -11.5], "range": [8.9, 7.4, 6.2], "range_without_RPBE": [0.5, 0.4, 0.3]}}}, "in_rev-vdW-DF2": {"apart": {"C6H6*": "no bond to the slab", "cyclo[CCHCHCHCHCH]*": "C to 1 Si and 1 Ti; C to 1 Ti", "H*": "H to 1 Si and 2 Ti"}, "along_the_path": {"before": {"eV_against_the_top_on_the_structures_mesh": -1.2, "parting_C3–H4_Å": 1.09, "bonded": "no bond to the slab"}, "top": {"eV_against_the_top_on_the_structures_mesh": 0.0, "parting_C3–H4_Å": 1.72, "bonded": "C to 1 Ti; H to 1 Si and 1 Ti"}, "after": {"eV_against_the_top_on_the_structures_mesh": -1.01, "parting_C3–H4_Å": 3.62, "bonded": "C to 1 Si and 1 Ti; H to 1 Si and 2 Ti; C to 1 Ti"}}, "at_the_top": {"bonds_to_the_slab_Å": {"C3–Ti(s)": [2.23], "H4–Si(s)": [1.81], "H4–Ti(s)": [1.88]}, "own_bonds_Å": {"C1–C3": 1.41, "C3–C5": 1.41, "C5–C7": 1.4, "C7–C9": 1.4, "C1–C11": 1.4, "C9–C11": 1.4}, "bader_charge_e": -0.7, "bader_charges_e": {"C1": -0.03, "C3": -0.34, "C5": -0.04, "C7": -0.02, "C9": -0.02, "C11": -0.02}, "work_function_eV": {"clean": 4.59, "with_it": 4.41}, "d_band_centre_of_the_bonded_atoms_when_clean_eV": 0.99, "largest_move_of_a_slab_atom_Å": 0.2, "wavenumbers_cm-1": "846i 33 40 64 111 150 191 377 436 600 617 635 679 712 818 886 947 968 980 988 1033 1064 1149 1172 1278 1318 1342 1407 1445 1547 1549 3025 3043 3070 3077 3096", "structure_Å": "C1 0.00 0.00 2.68; H2 -0.57 0.77 2.16; C3 0.94 -0.78 1.98; H4 1.87 0.17 0.89; C5 1.70 -1.71 2.72; H6 2.48 -2.29 2.22; C7 1.46 -1.92 4.08; H8 2.05 -2.67 4.62; C9 0.49 -1.17 4.74; H10 0.31 -1.33 5.81; C11 -0.23 -0.20 4.05; H12 -0.98 0.40 4.56; Ti(s) 1.00 -1.08 -0.22; Si(s) 3.38 -0.15 -0.06"}}, "notes": ["In RPBE the reactant lies above the free molecule at this structure, so that method's rates here mean little.", "No barrier was sought between the gas and its adsorbed state."], "run_times": ["a search for a fragment's poses with the learned potential PET-MAD (76 atoms): 568 s on 16 vCPUs (AMD EPYC).", "a search for a step's saddles with the learned potential PET-MAD (76 atoms): 1,811 s on 16 vCPUs (AMD EPYC).", "rev-vdW-DF2 search for a saddle and its ends in our DFT code, with the learned potential PET-MAD choosing the steps (76 atoms): 1,100 s on 16 vCPUs (Intel Xeon).", "rev-vdW-DF2 relaxation of a slab in our DFT code (64 atoms): 52 s on 16 vCPUs (Intel Xeon).", "rev-vdW-DF2 single point on a slab in our DFT code, with a search for lower electronic states, 3 runs (64 to 76 atoms): 33 to 312 s each on 16 vCPUs (AMD EPYC, Intel Xeon).", "r²SCAN+rVV10 single point on a slab in our DFT code, with a search for lower electronic states, 2 runs (64 to 76 atoms): 89 to 175 s each on 16 vCPUs (AMD EPYC).", "optB88-vdW single point on a slab in our DFT code, with a search for lower electronic states, 2 runs (64 to 76 atoms): 43 to 145 s each on 16 vCPUs (Intel Xeon).", "RPBE single point on a slab in our DFT code, with a search for lower electronic states, 2 runs (64 to 76 atoms): 29 to 33 s each on 16 vCPUs (AMD EPYC).", "searches for saddles and their ends with a learned potential, and not DFT (76 atoms): 34 s on one shared H100.", "rev-vdW-DF2 force constants of an adsorbate by finite differences in our DFT code, 2 runs (76 atoms): 397 to 717 s each on 16 vCPUs (AMD EPYC, Intel Xeon)."]}